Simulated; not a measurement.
{"formula": "FrMgNiF6", "space_group": "Imma", "property": "magnetic ground state among collinear orders", "method": {"name": "r²SCAN+U (U = 2.4 eV on Ni)", "program": "dft", "known_error": "On oxides and halides with a U in our tests, it told rightly whether a magnet has a net moment or is an antiferromagnet in 158 of 184, missed measured ordered moments by 0.3 μB on average, and gave an order to 10 of 11 that really have none."}, "notes": ["The moments are spins alone, and a site's is that within a sphere whose radius is about 0.4 of its atom's shortest bond.", "The values with spin–orbit coupling rest on a further run, with no atom moved and the spins started along c. All the others leave it out.", "Nearly all the compounds of Fr from which the hull is built are copies of like elements' compounds, so a missing competing phase is likelier than usual.", "In our tests on five chlorides and bromides, the gap in r²SCAN with a U was up to 1.5 eV too narrow. We have tested no fluoride, whose gap may be several eV too narrow."], "caution": "Some of these results are doubtful; see the notes after them.", "values": {"magnetic_order": "antiferromagnetic", "kind_of_order_is_decided_in_this_method": true, "net_moment_μB_per_formula_unit": 0.0, "site_moments_μB": {"Ni": [0.9, -0.9]}, "with_spin_orbit": {"sizes_of_spin_moments_μB": {"Ni": 0.9}}, "without_it_on_the_same_k_points": {"sizes_of_spin_moments_μB": {"Ni": 0.9}}, "list_of_orders": [{"order": "the ground state's order (spins opposed in all of the Ni–Ni pairs at 3.72 Å, none at 6.16 Å and none at 7.11 Å)", "energy_meV_per_magnetic_atom": -33}, {"order": "spins opposed in all of the Ni–Ni pairs at 3.72 Å, half at 6.16 Å and all at 7.11 Å", "energy_meV_per_magnetic_atom": -33}, {"order": "spins opposed in all of the Ni–Ni pairs at 3.72 Å, all at 6.16 Å and none at 7.11 Å", "energy_meV_per_magnetic_atom": -33}, {"order": "spins opposed in half of the Ni–Ni pairs at 3.72 Å, half at 6.16 Å and none at 7.11 Å", "energy_meV_per_magnetic_atom": -16.5}, {"order": "parallel spins", "energy_meV_per_magnetic_atom": 0}]}, "structure": {"cell": {"a": 7.111, "b": 7.449, "c": 10.049}, "sites": [["Fr", "4e", 0, 0.25, 0.625], ["Mg", "4c", 0.25, 0.25, 0.25], ["Ni", "4a", 0, 0, 0], ["F", "4e", 0, 0.25, 0.322], ["F", "4e", 0, 0.25, 0.9331], ["F", "16j", 0.1824, 0.0537, 0.1203]], "relaxed_in": "r²SCAN+U (U = 2.4 eV on Ni)", "starting_structure": "a guess, made by putting other elements into another crystal's structure, with its cell estimated from like compounds, by learned potentials and a fit to DFT's volumes"}, "ground_state": {"method": "r²SCAN+U", "program": "dft", "energy_above_hull_meV_per_atom": 12}, "notes_on_the_results": {"notes": ["By their coarse meshes of k-points, the list's energies can be several meV off.", "Spins are opposed in all of the Ni–Ni pairs at 3.72 Å. The spins form alternating (010) layers, 3.7 Å apart. The pairs that F bridges at over 140° are Ni–F–Ni at 3.72 Å (140°), all opposed.", "This is the lowest state found from 11 collinear starts. The list's distances and energies, per Ni, are from rougher runs with fewer k-points, on the structure relaxed from parallel spins. With the two compared states relaxed and with the full k-points, this state lies 36 meV per Ni below parallel spins. The list leaves out further states, from −16.5 up.", "The electrons with a U may settle in several states, and this is the lowest that a search found in this cell."]}}